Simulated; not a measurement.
{"formula": "Ca3Au2Ga4", "space_group": "C2/m", "property": "electric field gradients and quadrupole couplings", "method": {"name": "r²SCAN", "program": "dft", "known_error": "These runs use's own PAW data, which differ from the ground state's."}, "notes": ["The gradients are for atoms at rest. Vzz is the tensor's principal value of largest size. A coupling is the size of eQVzz/h, for the isotope's tabulated quadrupole moment Q (Stone, IAEA, INDC(NDS)-0833, 2021). A site's number counts its element's sites in the structure's order.", "Spin–orbit coupling is left out, which can move the gradients at and beside Au. In our tests it moved some heavy elements' by next to nothing, and Bi's in Bi₂Se₃ by over half."], "caution": "Some of these results are doubtful; see the notes after them.", "structure": {"cell": {"a": 10.825, "b": 4.45, "c": 8.651, "beta": 111.84}, "sites": [["Ca", "2a", 0, 0, 0], ["Ca", "4i", 0.3191, 0, 0.3517], ["Au", "4i", 0.4021, 0, 0.7328], ["Ga", "4i", 0.0169, 0, 0.3593], ["Ga", "4i", 0.2549, 0, 0.9202]], "relaxed_in": "r²SCAN", "starting_structure": "a calculated one from the Alexandria database"}, "values": {"sites": {"Ca1": {"Vzz_1e21_V_per_m2": -1.44, "asymmetry": 0.23, "isotope": "43Ca", "quadrupole_coupling_size_MHz": 1.42, "highest_NQR_line_MHz": 0.303}, "Ca2": {"Vzz_1e21_V_per_m2": 0.99, "asymmetry": 0.6, "isotope": "43Ca", "quadrupole_coupling_size_MHz": 0.978, "highest_NQR_line_MHz": 0.202}, "Au": {"Vzz_1e21_V_per_m2": 43.6, "asymmetry": 0.11, "Vzz_axis": "at 88° to its shortest bond (to Ga)", "isotope": "197Au", "quadrupole_coupling_size_MHz": 577, "highest_NQR_line_MHz": 289}, "Ga1": {"Vzz_1e21_V_per_m2": 5.08, "asymmetry": 0.21, "isotope": "69Ga", "quadrupole_coupling_size_MHz": 21.0, "highest_NQR_line_MHz": 10.6}, "Ga2": {"Vzz_1e21_V_per_m2": 6.81, "asymmetry": 0.15, "isotope": "69Ga", "quadrupole_coupling_size_MHz": 28.2, "highest_NQR_line_MHz": 14.1}}}, "ground_state": {"method": "r²SCAN", "program": "dft", "energy_above_hull_meV_per_atom": 14, "magnetic_order": "none"}, "notes_on_the_results": {"notes": ["By Löwdin's projections in the DFT code, Au's d orbitals hold 9.62 electrons, and dxy + dx²−y² − (dxz + dyz)/2 − dz² is −0.07, with z along the axis of Vzz. These counts move charge from anions to cations, so they compare only between sites with like neighbours, and to about 0.03 electron. A positive imbalance makes Vzz more positive, but uneven p orbitals, which aren't counted, often outweigh it.", "The gradient at Au is less sure than the known error says. Those of linear gold(I) were 11 to 38% too small, and those of square-planar gold(III) up to 1.9 mm/s off, most of all where the measured one is near zero.", "At Ca1, Ca2, Ga1 and Ga2, a coarser mesh of k-points may change the gradient by up to a quarter, or by 0.04 × 10²¹ V/m² where it is small."]}, "run_times": {"this_property": ["r²SCAN single point with electric field gradients (9 atoms, 2,268 k-points): 61 s on 16 vCPUs (Intel Xeon).", "r²SCAN single point with electric field gradients on a coarser k-mesh as a check (9 atoms, 980 k-points): 68 s on 4 vCPUs (Intel Xeon).", "r²SCAN single point (9 atoms, 480 k-points): 15 s on 16 vCPUs (AMD EPYC).", "Together these used 25 vCPU-minutes."]}}